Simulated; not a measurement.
{"formula": "Sn2SiS4", "space_group": "P2_1/c", "property": "band gap under pressure", "method": {"name": "r²SCAN+rVV10, from cells of slightly less and more volume with the shape and atoms relaxed, at 0 K", "program": "dft", "known_error": "In our tests of r²SCAN on nine mostly stiff crystals without moments, the gap's dE/d ln V was on average 1.0 eV from the measured one and its dE/dP 7 meV per GPa, though a soft crystal's error per GPa can be many times that."}, "notes": ["The slopes leave out spin–orbit coupling, which can change them.", "The remaining notes are on the crystal's structure and ground state.", "A crystal with this formula and space group has been made, but this one began from another, predicted structure, and needn't have the same arrangement of atoms.", "The gap in r²SCAN+rVV10 is typically 20 to 30% too narrow, by our tests."], "values": {"gap_slope_with_pressure_meV_per_GPa": -281, "gap_slope_with_log_volume_eV": 4.69, "least_direct_gap_slope_with_log_volume_eV": 4.07, "hydrostatic_bulk_modulus_GPa": 16.7}, "structure": {"cell": {"a": 8.564, "b": 6.791, "c": 12.802, "beta": 108.9}, "sites": [["Sn", "4e", 0.0582, 0.1588, 0.3745], ["Sn", "4e", 0.4268, 0.6741, 0.1251], ["Si", "4e", 0.2177, 0.2237, 0.6576], ["S", "4e", 0.0416, 0.7198, 0.9281], ["S", "4e", 0.2812, 0.0185, 0.2552], ["S", "4e", 0.2857, 0.5235, 0.2627], ["S", "4e", 0.3498, 0.1984, 0.5421]], "relaxed_in": "r²SCAN+rVV10", "starting_structure": "a guess, made by putting other elements into another crystal's structure, and relaxing or resizing it with learned potentials"}, "ground_state": {"method": "r²SCAN+rVV10", "program": "dft", "energy_above_hull_meV_per_atom": 4, "band_gap_eV": 2.09, "band_gap_with_spin_orbit_eV": 2.07, "magnetic_order": "none"}, "notes_on_the_results": {"notes": ["With 2% less and more volume (steps of 0.02 in ln V), and the shape and atoms relaxed, the pressure changes by +0.36 and −0.31 GPa, which is a bulk modulus of 16.7 GPa. Each 1% of volume changes a by 0.17%, b by 0.44% and c by 0.32%, and the angles too.", "The r²SCAN+rVV10 gap changes by −93 meV when squeezed and by +95 meV when stretched, so dE/d ln V is 4.69 eV and dE/dP is −280.9 meV per GPa.", "The least direct gap changes by −84 meV when squeezed and by +79 meV when stretched, so its dE/d ln V is 4.07 eV and its dE/dP is −244.1 meV per GPa."]}, "run_times": {"this_property": ["r²SCAN+rVV10 relaxation in a fixed cell, 9 runs (28 atoms, 60 k-points): from 48 s (4 steps) to 2.5 min (8 steps) on 16 vCPUs (Intel Xeon), summing to 12 min.", "r²SCAN+rVV10 single point with band energies, 3 runs (28 atoms, 12 k-points, bands at 34 k-points): 13 to 22 s each on 16 vCPUs (Intel Xeon), summing to 55 s.", "Together these used 3.5 vCPU-hours."]}}